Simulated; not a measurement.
{"formula": "LaTa3O9", "space_group": "Pnma", "property": "point defect", "of": {"defect": "Ta on La's site"}, "method": {"name": "r²SCAN supercell at one k-point, searched from several starting structures in PBEsol, relaxed in VASP, given its energies by single points in our DFT code, corrected for its size, and set against HSE06's band edges", "program": "VASP 6.6.1 for the supercells' structures, with our DFT code for their energies, our DFT code for the band edges and the permittivity, and pydefect 0.10.1 for the correction", "known_error": "This sort of defect wasn't checked systematically, but donors' levels deeper than 0.1 eV were 0.4 eV from measured ones on average, and anion vacancies' 0.6 eV; formation energies were 0.5 eV off for Schottky and Frenkel pairs, nearly all in halides, and a like calculation of neutral oxygen vacancies was 0.8 eV off. All those tests but the oxygen vacancies' had VASP's energies for the supercells, and not our DFT code's. The cells weren't relaxed again in our DFT code, which would usually change the energies only slightly. A capture's relaxation and emission peak are more sensitive to that."}, "notes": ["Charges from +2 to −4 were calculated, in a supercell of 104 atoms whose images lie 10.1 Å apart. There, at one mean-value k-point, away from Γ, VASP relaxed 30 defect structures with PBEsol, and then, with r²SCAN, the best at each charge that the defect held. A relaxation stops, often at its first step in the second functional, once it is predicted to gain under 4 meV more in the first or 8 meV in the second, and that gain is counted. One that runs out of steps may have up to 50 meV left. The size correction (after Kumagai and Oba) uses a static permittivity taken as 30 to over 200 by axis. In our DFT code's perturbation theory with r²SCAN a polar vibration is too near zero in frequency to fix the permittivity, and that vibration is taken as real and very soft.", "Each charge's spin was chosen at a k-point that splits degenerate levels, and in PBEsol unless another came close there, so a higher one may be the true one. Only the nearest neighbours are listed, so longer bonds may be left out. In such a compound of Ta, HSE06's gap may be too wide as well as too narrow, and the levels' depths err with it. The edges' error also passes into the formation energies of charged states, and of those with a shallow or localised carrier.", "The remaining notes are on the crystal's structure and ground state.", "In a wide-gap oxide of Ti, V, Nb, Ta, Mo or W, the gap in r²SCAN is typically 0 to 15% below the measured edge of absorption, by our tests."], "caution": "Some of these results are doubtful; see the notes after them.", "values": {"host_band_gap_eV": 4.29, "stable_charges": [2, 1, -4], "further_charges_may_be_stable": true, "transition_levels": [{"charges": "+2/+1", "above_valence_band_eV": 3.42, "below_conduction_band_eV": 0.88}, {"charges": "+1/-4", "above_valence_band_eV": 4.11, "below_conduction_band_eV": 0.19}], "formation_energy_with_fermi_level_at_valence_band_top_eV": {"+2": -4.53, "+1": -1.12, "0": 3.05, "-1": 7.12, "-2": 11.42, "-3": 15.31, "-4": 19.41}, "formation_energy_with_fermi_level_in_mid_gap_eV": -0.24, "growth_for_these_energies": {"favours_the_defect": "most", "chemical_potentials_from_elements_at_0_K_eV": {"Ta": 0.0, "La": -3.71}, "in_equilibrium_with": ["elemental Ta", "solid LaTa₇O₁₉ from the Materials Project"]}, "opposite_growth": {"chemical_potentials_from_elements_at_0_K_eV": {"Ta": -8.21, "La": -8.52}, "in_equilibrium_with": ["O₂ gas at 1000 K and 1 bar", "solid LaTaO₄ from the Materials Project"], "adds_to_formation_energy_eV": 3.4}, "unpaired_electrons": {"+2": 0, "+1": 1, "-4": 0}, "capture_of_a_carrier": {"charge_before": 1, "captures": "hole", "zero_phonon_line_eV": 3.42, "relaxation_energy_eV": 1.02, "mean_phonon_energy_meV": 61, "huang_rhys_factor": null, "classical_barrier_to_nonradiative_capture_eV": null, "emission_peak_if_radiative_eV": 2.4, "emission_width_at_300_K_eV": 0.65}}, "structure": {"cell": {"a": 6.589, "b": 7.685, "c": 12.528}, "sites": [["La", "4c", 0.0486, 0.25, 0.5231], ["Ta", "4a", 0, 0, 0], ["Ta", "8d", 0.2188, 0.0022, 0.2836], ["O", "4c", 0.1918, 0.25, 0.3186], ["O", "4c", 0.2938, 0.25, 0.7959], ["O", "4c", 0.4364, 0.25, 0.5204], ["O", "8d", 0.0271, 0.0327, 0.1565], ["O", "8d", 0.0899, 0.017, 0.6657], ["O", "8d", 0.2165, 0.5278, 0.4568]], "relaxed_in": "r²SCAN", "starting_structure": "a measured one from the Crystallography Open Database"}, "ground_state": {"method": "r²SCAN", "program": "our DFT code", "energy_above_hull_meV_per_atom": 0, "magnetic_order": "none"}, "notes_on_the_results": {"notes": ["Aligned by the mean electrostatic potential, HSE06's valence-band top lies 0.69 eV below r²SCAN's, and its conduction-band bottom 0.33 eV above r²SCAN's, whose gap is 3.28 eV with the supercell's settings. These values leave out spin–orbit coupling, which narrows the ground state's gap by 0.03 eV. Unless it is said below, a deep level stays put while those edges move, so its depth changes by that edge's shift.", "The formation energies and levels are from single points in our DFT code with r²SCAN, at the same k-point, on the structures that VASP relaxed: the perfect cell's and the defect's at charges of +2, +1, 0, −1, −2, −3 and −4. The elements' energies are our DFT code's too, as the chemical potentials are. The structures, the spins, the orbitals that decide which states count and the relaxation that follows a capture are VASP's. So are r²SCAN's own gap and band edges above, and the energy by which the perfect crystal traps a carrier, which therefore compares only roughly with the energies here.", "The level (+1/−4) takes more than one electron at once (negative U), and there the charge 0 lies 0.06 eV higher, −1 lies 0.03 eV higher, −2 lies 0.22 eV higher and −3 lies 0.01 eV higher.", "At a charge of +2, it has 8 O at 1.90 to 2.66 Å, where La had 9 O at 2.46 to 2.82 Å (of which 1 O is now 3.16 Å away), and lies 0.5 Å off the site. At a charge of +1, with one unpaired electron and 86% of the atoms' spin on one Ta, it has 8 O at 2.03 to 2.70 Å, where La had 9 O at 2.46 to 2.82 Å (of which 1 O is now 3.45 Å away), and lies 0.6 Å off the site. At a charge of −4, it has 5 O at 2.15 to 2.47 Å, where La had 9 O at 2.46 to 2.82 Å (of which 6 O are now 3.33 to 4.40 Å away), and lies 1.8 Å off the site.", "At a charge of +1 the defect can capture a hole from the valence-band top, which frees 3.42 eV. The atoms then move, by 3.9 amu^½ Å in mass-weighted distance, and give 1.02 eV to phonons, so the emission peaks at 2.40 eV. Of that relaxation, 0.29 eV is the correction for the cell's size, mostly for the ions' polarisation beyond it. The motion and its forces are only those within the cell. By the forces that set off that motion, the phonons' mean energy is 61 meV. That makes the band 0.59 eV wide at half its height in the cold, and 0.65 eV at 300 K. The classical barrier to capture and the Huang–Rhys factor are too sensitive to the small forces that were left on the initial structure to be given. Any error in HSE06's gap passes into these energies. Stiff modes rule the phonons' mean energy, so a Huang–Rhys factor made from it would be a lower bound. This isn't the light of a transition within Ta's own d or f shells, which wasn't calculated. The hole is taken from its band's edge, though by this method it first traps itself in this crystal, by 0.54 eV, which would lower the zero-phonon line by as much. In our tests in GaN, this method's emission peaks were 0.15 to 0.9 eV too low.", "Where Ta has a partly filled d or f shell, its levels are less sure, since r²SCAN misplaces such a shell. That near the conduction-band bottom, and at so high a charge, (+1/−4) may not lie in the gap at all, given the error of the correction for the cell's size.", "O₂ is taken as no richer than at 1000 K and 1 bar, and all else is at 0 K. With the Fermi level less than 2.27 eV above the valence-band top its energy is below zero, so it would form until it had pushed the Fermi level back.", "Another form of this crystal is 4 meV per atom lower, so this one may be unstable to a distortion that this supercell can't hold."]}, "run_times": {"this_property": ["Our DFT code, r²SCAN single point (52 atoms, 18 k-points): 13 s on 16 vCPUs (AMD EPYC).", "Our DFT code, r²SCAN single point, 8 runs (104 atoms, 1 k-point): from 36 s (charged cell) to 4.4 min (spin-polarised, charged cell) on 4 vCPUs (Intel Xeon), summing to 17 min.", "Our DFT code, HSE06 single point (52 atoms, 8 k-points): 3.9 min on 16 vCPUs (AMD EPYC).", "Our DFT code, r²SCAN single point with band energies (52 atoms, 32 k-points, bands at 4 k-points): 14 s on 16 vCPUs (AMD EPYC).", "Our DFT code, r²SCAN DFPT Γ-point phonons, permittivity and Born charges with their ground state (52 atoms, 18 k-points, further k-points of its own for the field's response): 5.3 min on 16 vCPUs (AMD EPYC).", "Our DFT code, r²SCAN DFPT Γ-point phonons with their ground state (52 atoms, 72 k-points): 11 min on 16 vCPUs (AMD EPYC).", "pydefect, finite-size charge corrections, 31 runs: 2 to 4 s each on 4 vCPUs (AMD EPYC), summing to 95 s.", "Its runs, timed or not, include those on the perfect crystal, and any on an element, but not those behind its hull of competing phases."]}}